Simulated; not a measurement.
{"formula": "MnFeP4O12", "space_group": "C2/c", "property": "relaxed structure and formation energy", "method": {"name": "r²SCAN+U (U = 1.7 eV on Mn and 2.5 eV on Fe)", "program": "dft", "known_error": "On oxides and halides with a U in our tests, it missed measured formation enthalpies by 0.03 eV per atom and volumes by 1% on average. Its competing phases and elements may have used any of our builds. Put on one zero, their energies agreed within 0.13 meV per atom in nine of ten, but about one magnetic run in fifty ended in another state."}, "notes": ["A learned potential took the relaxation's first steps, and DFT finished it. No distortion of lower symmetry was looked for, except any that an order of spins or orbitals brings, so the crystal may be unstable against one.", "The hull is built from a list of measured and predicted phases of these elements, in the same method. Most of those were relaxed by a learned potential and then loosely by DFT, which in a few left the potential's cell as it was.", "The energies of the metals with a U, and of O₂, F₂ and Cl₂, each have a shift that is fitted to measured formation enthalpies.", "A label such as P1 counts that element's sites, in the structure's order.", "The formation energy is relative to Mn's fitted energy, Fe's fitted energy, black P (measured enthalpies usually start from red P or else from white P, which lies higher) and O₂'s fitted energy.", "Our list of phases has no other structure of this formula, so none was compared.", "Its gap is called direct or indirect in the zone of the magnetic cell, which is twice as large as the crystal's primitive cell and folds its bands.", "In our tests on oxides, the gap in r²SCAN with a U missed measured ones by 0.5 eV on average, and was about as often too wide as too narrow.", "r²SCAN+U can choose the wrong magnetic order, or give one to a crystal that really has none."], "caution": "Some of these results are doubtful; see the notes after them.", "values": {"formation_energy_eV_per_atom": -2.365, "energy_above_hull_meV_per_atom": 0, "band_gap_eV": 3.78, "gap_is_direct": true, "least_direct_gap_eV": 3.78, "density_g_per_cm3": 3.18, "volume_Å3_per_atom": 12.39, "magnetic_order": "antiferromagnetic", "kind_of_order_is_decided_in_this_method": true, "net_moment_μB_per_formula_unit": 0.0, "dimensions_of_bonding": 3, "is_polar": false, "nearest_neighbours_Å": {"P–O": 1.47, "Fe–O": 2.03, "Mn–O": 2.09}, "neighbours": {"Mn": "6 O (2 at 2.09, 2 at 2.22 and 2 at 2.25 Å) [MnO₆ octahedron, angles 81 to 97°]", "Fe": "6 O (2 at 2.03 and 4 at 2.17 Å) [FeO₆ octahedron, angles 84 to 96°]", "P1 and P2": "4 O at 1.47 to 1.61 Å", "O1": "1 P at 1.47 Å and 1 Mn at 2.09 Å (P–O–Mn 154°)", "O2 and O5": "1 P at 1.50 to 1.51 Å, 1 Fe at 2.17 Å and 1 Mn at 2.22 to 2.25 Å", "O3 and O4": "2 P at 1.60 to 1.61 Å (137° apart)", "O6": "1 P at 1.47 Å and 1 Fe at 2.03 Å (P–O–Fe 160°)"}, "shortest_distances_of_other_pairs_Å": {"Mn–Fe": 3.31}, "lowest_mixture_of_other_formulas": [{"formula": "FeP2O6", "space_group": "C2/c", "share_of_atoms": 0.5, "formation_energy_eV_per_atom": -2.291, "structure_is_from": "the Materials Project"}, {"formula": "MnP2O6", "space_group": "C2/c", "share_of_atoms": 0.5, "formation_energy_eV_per_atom": -2.427}], "energy_above_that_mixture_meV_per_atom": -6}, "structure": {"cell": {"a": 12.066, "b": 8.459, "c": 10.008, "beta": 119.17}, "sites": [["Mn", "4e", 0, 0.5479, 0.25], ["Fe", "4c", 0.25, 0.25, 0], ["P", "8f", 0.0086, 0.232, 0.476], ["P", "8f", 0.194, 0.0043, 0.6977], ["O", "8f", 0.0393, 0.3722, 0.4135], ["O", "8f", 0.0471, 0.2538, 0.9193], ["O", "8f", 0.0826, 0.1183, 0.163], ["O", "8f", 0.1342, 0.1271, 0.5594], ["O", "8f", 0.2031, 0.4207, 0.8183], ["O", "8f", 0.2285, 0.0808, 0.8453]], "relaxed_in": "r²SCAN+U (U = 1.7 eV on Mn and 2.5 eV on Fe)", "before_relaxation": {"source": "a guess, made by putting other elements into another crystal's structure, and relaxing or resizing it with learned potentials", "space_group": "C2/c", "cell": {"a": 12.027, "b": 8.473, "c": 10.133, "beta": 118.83}, "sites": [["Mn", "4e", 0, 0.5455, 0.25], ["Fe", "4c", 0.25, 0.25, 0], ["P", "8f", 0.0054, 0.2342, 0.4757], ["P", "8f", 0.1923, 0.0103, 0.695], ["O", "8f", 0.031, 0.3712, 0.4066], ["O", "8f", 0.0522, 0.2608, 0.9233], ["O", "8f", 0.078, 0.1097, 0.1534], ["O", "8f", 0.1351, 0.1401, 0.5653], ["O", "8f", 0.206, 0.4269, 0.8238], ["O", "8f", 0.2253, 0.0825, 0.8421]]}}, "notes_on_the_results": {"notes": ["Through its 6 O, Mn shares edges with 2 Fe, and corners with 6 P. Through its 6 O, Fe shares edges with 2 Mn, and corners with 6 P. Through its 4 O, P1 shares corners with 2 Mn, 1 Fe and 2 P (P–O–P 137°). Through its 4 O, P2 shares corners with 1 Mn, 2 Fe and 2 P (P–O–P 137°).", "The relaxed crystal is itself among the listed phases, one built by analogy with a form of MgFeP₄O₁₂.", "Occupations of the d shells' natural orbitals, out of 1 for each spin, with U = 2.5 eV on Fe and 1.7 eV on Mn: Mn, majority 1.00 × 3, 0.99 × 2 and minority 0.08, 0.07, 0.02 × 3; Fe, majority 1.00 × 3, 0.99 × 2 and minority 0.99, 0.10, 0.07, 0.03 × 2.", "The electrons with a U may settle in several states, and this is the lowest that a search found in this cell."]}, "run_times": {"relaxation_and_ground_state": ["The learned potential PET-OMat, first guess at the structure, which DFT may not use (36 atoms): 18 s on 4 vCPUs (AMD EPYC).", "r²SCAN+U single point, 19 runs (spin-polarised): from 9 s (36 atoms, 18 k-points) to 71 s (36 atoms, 96 k-points) on 16 vCPUs (AMD EPYC), summing to 9.2 min.", "r²SCAN+U search for the lowest filling of the orbitals (36 atoms, 9 k-points, spin-polarised, light settings): 6.1 min on 4 vCPUs (AMD EPYC).", "r²SCAN+U search for the lowest filling of the orbitals (72 atoms, 4 k-points, spin-polarised, light settings): 30 s on 16 vCPUs (AMD EPYC).", "r²SCAN+U relaxation (36 atoms, 18 k-points, spin-polarised, 7 steps): 34 s on 16 vCPUs (AMD EPYC).", "r²SCAN+U single point with band energies, 2 runs (72 atoms, 48 k-points, spin-polarised): 74 s (bands at 17 k-points) and 2.5 min (bands at 27 k-points) on 16 vCPUs (AMD EPYC).", "Together these used 4.1 vCPU-hours."]}}